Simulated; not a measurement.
{"formula": "Ag2CdP2S6", "space_group": "C2/c", "property": "band gap", "method": {"name": "HSE06, without phonons or spin–orbit coupling, but for the values that name the coupling", "program": "dft", "known_error": "In our tests on 80 compounds of Cu or Ag, HSE06 missed the measured gap by 0.35 eV on average, and was usually too narrow."}, "structure": {"cell": {"a": 6.409, "b": 11.092, "c": 13.393, "beta": 98.34}, "sites": [["Ag", "8f", 0.0422, 0.0831, 0.3644], ["Cd", "4e", 0, 0.4209, 0.25], ["P", "8f", 0.0309, 0.2492, 0.8357], ["S", "8f", 0.068, 0.4106, 0.6161], ["S", "8f", 0.1373, 0.1108, 0.6152], ["S", "8f", 0.1539, 0.2729, 0.122]], "relaxed_in": "r²SCAN+rVV10", "starting_structure": "a calculated one from the Materials Cloud three-dimensional crystals database, as copied in the data set Massive Atomic Diversity"}, "values": {"band_gap_eV": 2.92, "gap_type": "direct", "valence_top_at": "Γ", "conduction_bottom_at": "Γ", "least_direct_gap_eV": 2.92, "band_gap_with_spin_orbit_eV": 2.91}, "measured": ["Measured: band gap 2.49 eV (298 K, diffuse reflectance)."], "ground_state": {"method": "r²SCAN+rVV10", "program": "dft", "energy_above_hull_meV_per_atom": 0, "band_gap_eV": 2.25, "magnetic_order": "none"}, "notes_on_the_results": {"notes": ["The gap with spin–orbit coupling is HSE06's, less the 0.01 eV that the coupling takes from the gap in r²SCAN on this structure."]}, "run_times": {"this_property": ["HSE06 single point with band energies (22 atoms, 24 k-points, bands at 3 k-points): 50 s on 16 vCPUs (AMD EPYC).", "r²SCAN single point (22 atoms, 24 k-points): 14 s on 4 vCPUs (AMD EPYC).", "r²SCAN single point (22 atoms, 108 k-points): 14 s on 16 vCPUs (AMD EPYC).", "r²SCAN single point with band energies, 2 runs (22 atoms, 24 k-points): 8 s (bands at 21 k-points) and 20 s (bands at 80 k-points) on 16 vCPUs (AMD EPYC).", "r²SCAN+SOC single point with band energies (22 atoms, 24 k-points, with a search for the band edges over many further k-points): 41 s on 16 vCPUs (AMD EPYC).", "Together these used 36 vCPU-minutes.", "Of these, the runs added for a study of the band edges with spin–orbit coupling (methods run: r²SCAN, r²SCAN+SOC) used 23 vCPU-minutes.", "A calculation may also rest on runs that weren't added for it."]}}